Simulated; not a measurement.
{"formula": "CsLuSe2", "space_group": "R-3m", "property": "lattice thermal conductivity", "of": {"temperature_K": 300}, "method": {"name": "the phonons' Boltzmann equation with three-phonon, four-phonon and isotope scattering, and wave-like tunnelling between branches, on forces from r²SCAN+rVV10", "program": "The DFT code, phono3py 4.13 and FourPhonon 1.3, with our own scripts for the force constants", "known_error": "In our test of r²SCAN near 300 K on 44 crystals that are bonded in three dimensions, it lay typically 13% above single crystals' measured values and 50% above polycrystals', and one in ten was off by a factor of 2."}, "notes": ["The crystal is taken as perfectly ordered, and any mixing of its elements on one kind of site, as in a solid solution, would usually lower the conductivity, and greatly if their masses differ widely.", "The conductivity is a mean over directions, for the perfect lattice as it is at 0 K, whether or not that survives to this temperature.", "The force constants were fitted to the forces in 108 randomly displaced supercells, with Born charges found by perturbation theory with r²SCAN.", "The strongest bonds set the cubic forces' share, which says little of a loosely held atom.", "The carriers' medians are weighted by the heat that each mode carries, and that of the free path needn't be the product of the other two. These medians follow whichever modes still carry the heat, so more scattering can raise them.", "Branches are counted from the lowest at each wavevector.", "The phonons' mesh has 3,969 wavevectors, and a listed mode's share of the heat is that of all its equivalent wavevectors together. The modes nearest Γ also stand for the longer waves that the mesh misses, so their shares, and those of the lowest frequencies, depend on the mesh.", "Tunnelling between branches is in the conductivity, and is left out of the shares of the heat and of the medians.", "The grains' walls are taken to scatter every phonon. The values by axis within one grain include tunnelling.", "Wavevectors q are in the reciprocal axes of the conventional cell.", "The remaining notes are on the crystal's structure and ground state.", "The gap in r²SCAN+rVV10 is typically 20 to 30% too narrow, by our tests."], "caution": "Some of these results are doubtful; see the notes after them.", "values": {"conductivity_W_per_m_K": 2.9, "conductivity_by_axis_W_per_m_K": {"a": 3.2, "b": 3.2, "c": 2.4}, "isotopically_pure_conductivity_W_per_m_K": 2.9, "conductivity_in_100_nm_grains_W_per_m_K": 2.2, "conductivity_by_axis_within_one_100_nm_grain_W_per_m_K": {"a": 2.4, "b": 2.4, "c": 1.7}, "frequency_below_which_heat_is_carried_in_100_nm_grains_cm-1": {"50%": 52, "90%": 110}, "percent_of_heat_by_the_lowest_three_branches_in_100_nm_grains": 66, "lattice_thermal_diffusivity_mm2_per_s": 2.2, "isochoric_heat_capacity_MJ_per_m3_K": 1.32, "heat_carriers": {"median_free_path_nm": 19, "median_speed_km_per_s": 1.6, "median_lifetime_ps": 12, "percent_of_heat_capacity_that_carries_half_the_heat": 3.7}, "frequency_below_which_heat_is_carried_cm-1": {"50%": 46, "90%": 96}, "percent_of_heat_by_frequency_cm-1": {"0 to 20": 17, "20 to 40": 24, "40 to 60": 31, "60 to 80": 12, "80 to 100": 7, "100 to 120": 1, "120 to 140": 1, "140 to 160": 4, "over 160": 3}, "percent_of_heat_by_branch": {"1": 27, "2": 26, "3": 20, "4": 5, "5": 10, "6": 4, "7 to 12": 8}, "modes_that_carry_the_most_heat": [{"branch": 3, "at": "q = (1/21, 0, 0)", "equivalent_wavevectors": 6, "frequency_cm-1": 16, "speed_km_per_s": 3.6, "lifetime_ps": 60, "percent_of_heat": 2.5}, {"branch": 1, "at": "q = (0, 1/21, 1/3)", "equivalent_wavevectors": 6, "frequency_cm-1": 13, "speed_km_per_s": 2.2, "lifetime_ps": 140, "percent_of_heat": 2.1}, {"branch": 2, "at": "q = (1/21, 0, 1/3)", "equivalent_wavevectors": 6, "frequency_cm-1": 14, "speed_km_per_s": 2.2, "lifetime_ps": 120, "percent_of_heat": 1.7}, {"branch": 3, "at": "q = (0, 0, 1/3)", "equivalent_wavevectors": 2, "frequency_cm-1": 17, "speed_km_per_s": 3.7, "lifetime_ps": 96, "percent_of_heat": 1.6}, {"branch": 2, "at": "q = (1/21, 0, 0)", "equivalent_wavevectors": 6, "frequency_cm-1": 9, "speed_km_per_s": 2.2, "lifetime_ps": 95, "percent_of_heat": 1.5}, {"branch": 1, "at": "q = (1/21, 0, 1/3)", "equivalent_wavevectors": 6, "frequency_cm-1": 11, "speed_km_per_s": 1.6, "lifetime_ps": 140, "percent_of_heat": 1.1}, {"branch": 3, "at": "q = (0, 1/21, 1/3)", "equivalent_wavevectors": 6, "frequency_cm-1": 21, "speed_km_per_s": 3.4, "lifetime_ps": 33, "percent_of_heat": 1.1}, {"branch": 1, "at": "q = (1/21, 0, 0)", "equivalent_wavevectors": 6, "frequency_cm-1": 9, "speed_km_per_s": 2.1, "lifetime_ps": 63, "percent_of_heat": 0.9}], "heat_capacity_weighted_anharmonic_linewidth_percent_of_frequency": 1.4, "cubic_forces_at_classical_thermal_displacements_percent_of_harmonic": 21, "four_phonon_percent_of_heat_carrying_phonons_scattering": 12, "tunnelling_percent_of_conductivity": 2}, "structure": {"cell": {"a": 4.127, "c": 24.884}, "sites": [["Cs", "3a", 0, 0, 0], ["Lu", "3b", 0, 0, 0.5], ["Se", "6c", 0, 0, 0.2279]], "relaxed_in": "r²SCAN+rVV10", "starting_structure": "a calculated one from the Alexandria database"}, "ground_state": {"method": "r²SCAN+rVV10", "program": "dft", "energy_above_hull_meV_per_atom": 0, "magnetic_order": "none"}, "notes_on_the_results": {"notes": ["The conductivity would be 15% higher without four-phonon scattering, and 3% lower in the relaxation-time approximation.", "Our own correction for the longest sound waves, which phono3py's mesh samples poorly, gives 6% of the conductivity.", "By the fitted force constants, the lowest optical mode at Γ is 56 cm⁻¹, moving the atoms mostly perpendicular to c, with 70% of its kinetic energy on Cs and 23% on Lu; and the lowest mode of the waves that double the cell, at q = (0, 0, 3/2), is 32 cm⁻¹, moving the atoms mostly perpendicular to c, with 60% of its kinetic energy on Lu and 40% on Se. Under 40 cm⁻¹ the fit can be off by tens of cm⁻¹, and can hide a weak instability. A mode can be low because its atoms are heavy, so these shares needn't show which atom is held most loosely.", "A separate calculation of its harmonic spectrum, by frozen waves, found no imaginary mode at its own wavevectors."]}, "run_times": {"this_property": ["Drawing of randomly displaced supercells: 1 s on 4 vCPUs (AMD EPYC).", "r²SCAN+rVV10 single point, 54 runs: from 7 s (32 atoms, 8 k-points) to 56 s (32 atoms, 24 k-points) on 16 vCPUs, summing to 15 min.", "r²SCAN+rVV10 single point, 58 runs: from 13 s (16 atoms, 2×2×2 k-mesh) to 39 s (24 atoms, 9 k-points) on 4 vCPUs (Intel Xeon), summing to 25 min.", "r²SCAN DFPT permittivity and Born charges with their ground state (4 atoms, 196 k-points, further k-points of its own for the field's response): 26 s on 4 vCPUs (Intel Xeon).", "phono3py and FourPhonon, phonon Boltzmann transport with three-phonon scattering and randomly sampled four-phonon processes, after a fit of force constants to given forces (4 atoms, 3,969 three-phonon q-points): 5.0 min on 16 vCPUs (AMD EPYC).", "Together these used 7.0 vCPU-hours."]}}